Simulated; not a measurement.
{"formula": "ScAu", "space_group": "Pm-3m", "property": "dilute substitutional solute", "of": {"solute": "Mn"}, "method": {"name": "r²SCAN supercell, relaxed in a fixed cell and corrected for its strain", "program": "dft", "known_error": "In pure non-magnetic metals, plain r²SCAN missed 22 measured heats of solution by 0.13 eV on average and up to 0.5, 32 changes of volume by 0.6 Å³ and up to 3.8, with transition metals' the worst, and 18 bindings with a vacancy by 0.07 eV and up to 0.2, and all three heats at saturation were 0.3 to 0.7 eV too high; no compound was checked."}, "notes": ["One atom of Mn took the place of one of Au or Sc in a supercell of 54 atoms that repeats every 10.2 Å, and the atoms were relaxed in the fixed cell. Each of two unlike sites was calculated.", "The values leave out spin–orbit coupling."], "values": {"replaces": "Au", "heat_of_solution_from_its_element_eV": 0.14, "chemical_potential_of_the_replaced_atom_for_that_heat_from_its_element_eV": -1.28, "heat_of_solution_at_saturation_eV": 0.14, "change_of_volume_Å3_per_solute_atom": 1.4, "solute_moment_μB": 4.2}, "structure": {"cell": {"a": 3.384}, "sites": [["Sc", "1a", 0, 0, 0], ["Au", "1b", 0.5, 0.5, 0.5]], "relaxed_in": "r²SCAN", "starting_structure": "a measured one from the Crystallography Open Database"}, "ground_state": {"method": "r²SCAN", "program": "dft", "energy_above_hull_meV_per_atom": 0, "magnetic_order": "none"}, "notes_on_the_results": {"notes": ["Its heat of solution on Au is 0.14 eV, counted from antiferromagnetic δ-Mn (space group Im-3m, lower in r²SCAN than its usual form). That is for the growth of the host that favours the solute most, with a chemical potential, counted from the element at 0 K, of −1.28 eV for Au, in equilibrium with solid Sc₂Au from the Materials Project. The heat would be 0.18 eV on Sc, in the growth that favours each. So those differences needn't be site preferences. The Mn prefers the site of Au to that of Sc by 0.41 eV where the host is grown poorest in Au, and the site of Sc to that of Au by 0.33 eV where it is poorest in Sc. None of the compounds of Mn that were calculated would form first in that growth, so the heat at saturation is the same. The higher the heat at saturation, the less dissolves.", "With the Mn on Au, relaxing moves the nearest atoms: 8 Sc by 0.06 Å outwards; 6 Au by 0.27 Å inwards. The Mn stays on the site, and as nearest neighbours has 8 Sc at 2.99 Å and 6 Au at 3.11 Å. By the cell's stress and the host's bulk modulus, each atom of Mn would swell the crystal by 1.4 Å³, or 7% of a mean atom's volume. The Mn has a moment of 4.20 μB. A real solute's may fluctuate or be screened, which this calculation can't show, and its size and heat depend on it. The cell has a net moment of 3.44 μB, along the solute's.", "On Sc the Mn would change the volume by −5.1 Å³, has a moment of 4.45 μB, and has 8 Au at 3.00 Å and 6 Sc at 3.29 Å.", "No site between the atoms was calculated. Each cell was relaxed again after the Mn had been pushed 0.3 Å off its place, so that no symmetry could hold it. That gained no more than 0.02 eV. A lower form may still have been missed. Zero-point motion and the entropy of vibrations are left out."]}, "run_times": {"this_property": ["Choice of a supercell: 4 s on 16 vCPUs (AMD EPYC).", "r²SCAN single point (2 atoms, 3,456 k-points): 4 s on 4 vCPUs (AMD EPYC).", "r²SCAN single point, 2 runs (2 atoms, 3,456 k-points): 5 s each on 4 vCPUs (AMD EPYC).", "r²SCAN single point, 4 runs (54 atoms, spin-polarised): from 21 s (3×3×3 k-mesh) to 1.8 min (128 k-points) on 16 vCPUs (AMD EPYC), summing to 4.3 min.", "r²SCAN relaxation in a fixed cell, 8 runs (54 atoms, 3×3×3 k-mesh): from 19 s (4 steps) to 4.2 min (spin-polarised, 5 steps) on 16 vCPUs (AMD EPYC), summing to 11 min.", "Together these used 4.2 vCPU-hours.", "Its runs, timed or not, include those on the perfect crystal, but not any shared ones behind its elements' energies and its competing phases."]}}